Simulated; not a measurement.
{"formula": "Ni2Al3", "space_group": "P-3m1", "property": "electric field gradients and quadrupole couplings", "method": {"name": "r²SCAN", "program": "our DFT code", "known_error": "In our tests on 74 crystals, 83 quadrupole couplings of various elements lay typically 10% from the measured ones, and within 25% four times in five, though small ones can be far off."}, "notes": ["The gradients are for atoms at rest. Vzz is the tensor's principal value of largest size. A coupling is the size of eQVzz/h, for the isotope's tabulated quadrupole moment Q (Stone, IAEA, INDC(NDS)-0833, 2021). A site's number counts its element's sites in the structure's order.", "The gradient at Ni is less sure than the known error says. In our repeats of gradients over 0.3 × 10²¹ V/m² that passed our other checks, our DFT code's and VASP's sizes differed by over a quarter at 17 of 48 sites of Ni and 12 of 44 of Ir, against 4% of all others."], "caution": "Some of these results are doubtful; see the notes after them.", "values": {"sites": {"Ni": {"Vzz_1e21_V_per_m2": -0.2, "asymmetry": 0.0, "isotope": "61Ni", "quadrupole_coupling_size_MHz": 0.794, "highest_NQR_line_MHz": 0.397}, "Al1": {"Vzz_1e21_V_per_m2": 4.59, "asymmetry": 0.0, "Vzz_axis": "along c", "isotope": "27Al", "quadrupole_coupling_size_MHz": 16.3, "highest_NQR_line_MHz": 4.88}, "Al2": {"Vzz_1e21_V_per_m2": -2.62, "asymmetry": 0.0, "Vzz_axis": "along c (towards a neighbouring Ni)", "isotope": "27Al", "quadrupole_coupling_size_MHz": 9.29, "highest_NQR_line_MHz": 2.79}}}, "structure": {"cell": {"a": 4.007, "c": 4.861}, "sites": [["Ni", "2d", "1/3", "2/3", 0.1463], ["Al", "1a", 0, 0, 0], ["Al", "2d", "1/3", "2/3", 0.6483]], "relaxed_in": "r²SCAN", "starting_structure": "a calculated one from the Materials Project"}, "ground_state": {"method": "r²SCAN", "program": "our DFT code", "energy_above_hull_meV_per_atom": 0, "magnetic_order": "none"}, "notes_on_the_results": {"notes": ["By Löwdin's projections, Al1's p orbital along the axis of Vzz holds 0.59 electrons, and the two across it 0.87 each on average; Al2's p orbital along the axis of Vzz holds 0.88 electrons, and the two across it 0.72 each on average. These counts move charge from anions to cations, so they compare only between sites with like neighbours, and to about 0.03 electron. They can explain a change of tens of percent in a gradient, but no smaller one.", "At Ni, a coarser mesh of k-points may change the gradient by up to a quarter, or by 0.04 × 10²¹ V/m² where it is small."]}, "run_times": {"this_property": ["Our DFT code, r²SCAN single point with electric field gradients (5 atoms, 6,174 k-points): 6 s on 16 vCPUs (AMD EPYC).", "Our DFT code, r²SCAN single point with electric field gradients (5 atoms, 3,159 k-points): 12 s on 4 vCPUs (AMD EPYC).", "Our DFT code, r²SCAN single point (5 atoms, 1,470 k-points): 9 s on 4 vCPUs (AMD EPYC).", "Together these used 3.0 vCPU-minutes."]}}